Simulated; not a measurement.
{"formula": "Zr3RhZn2", "space_group": "P4/mmm", "property": "orbital make-up of the electronic states", "method": {"name": "r²SCAN, with Löwdin's projections of the states", "program": "our DFT code", "known_error": "In our tests on 61 crystals, our DFT code and VASP agreed within 0.05 eV on a centre and 1 point on a share nine times in ten, but another choice of orbitals often changes a share by 10 to 60% of itself, and typically moves a centre by 0.1 eV, or by 0.3 for an early metal's d and 0.7 for a metal's p."}, "notes": ["Our DFT code projects the states on free atoms' orbitals, made orthogonal by Löwdin's method, and our own script averages over energy, so counts and shares are approximate.", "A shell's centre is the mean energy of the middle 80% of its filled states, over all its element's atoms, and its marks are the means around their 10% and 90% points. Its count includes its share of the bonds, so a formally empty shell has one too.", "In our tests against measurement (in arXiv:1505.05245 and arXiv:2007.11150), r²SCAN put the d states of Zn and Cd 1.6 to 3.2 eV too high.", "Energies are from the Fermi level, and states are counted down to −12 eV, or −17 for Zr 4d and Zn 3d. A shell may have gaps between its marks, so its centre is a mean and needn't be a level. Weight in a distant band can pull a mark far out, and the centre too.", "Densities of states are of both spins, and are converged to about 5%, except beside narrow peaks and in dips. Those at the Fermi level are averaged over about 0.1 eV, so beside a steep edge they take in its tail.", "The rest of the states lies in shells that aren't named, such as most elements' outer s, or in no orbital, as between the atoms. Most metals' empty p shells aren't projected on, so their neighbours' counts and shares take in part of that weight."], "structure": {"cell": {"a": 3.351, "c": 9.664}, "sites": [["Zr", "1a", 0, 0, 0], ["Zr", "2g", 0, 0, 0.3378], ["Rh", "1d", 0.5, 0.5, 0.5], ["Zn", "2h", 0.5, 0.5, 0.1691]], "relaxed_in": "r²SCAN", "starting_structure": "a calculated one from the Alexandria database"}, "values": {"filled_shells": {"Zr 4d": {"electrons_per_atom": 3.3, "centre_eV": -2.19, "lower_mark_eV": -5.0, "upper_mark_eV": -0.5}, "Rh 4d": {"electrons_per_atom": 8.3, "centre_eV": -3.2, "lower_mark_eV": -4.3, "upper_mark_eV": -1.6}, "Zn 3d": {"electrons_per_atom": 9.9, "centre_eV": -7.45, "lower_mark_eV": -7.6, "upper_mark_eV": -7.3}}, "states_at_the_fermi_level_per_eV_per_atom": 0.46, "mean_states_per_eV_per_atom_in_ranges_from_the_fermi_level": {"−1.5 to 0 eV": 0.69, "−0.3 to 0 eV": 0.37, "0 to 0.3 eV": 0.65, "0 to 1.5 eV": 0.91}, "shares_at_the_fermi_level_percent": {"Zr 4d": 67, "Rh 4d": 15, "Zn 3d": 1, "the rest": 17}, "states_at_the_fermi_level_per_eV_per_atom_of_its_element": {"Zr 4d": 0.62, "Rh 4d": 0.42, "Zn 3d": 0.008}}, "ground_state": {"method": "r²SCAN", "program": "our DFT code", "energy_above_hull_meV_per_atom": 29, "magnetic_order": "none"}, "notes_on_the_results": {"notes": ["Within 1.5 eV of the Fermi level the density of states, per eV and atom and averaged over about 0.1 eV, is highest (1.12) at +0.85 eV. Within 1.5 eV of the Fermi level it is lowest (0.35) at −0.15 eV."]}, "run_times": {"this_property": ["Our DFT code, r²SCAN single point with density of states (6 atoms, 484 k-points, 2,800-point k-mesh for the density of states): 30 s on 4 vCPUs (AMD EPYC)."]}}